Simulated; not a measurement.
{"material": "amorphous SiO₂/largely crystalline HfO₂ with an oxide layer of 75% Sc and 25% Ge", "family": "dipole layers between amorphous silica and largely crystalline hafnia", "design": {"dopant": "Ge", "codopant": "Sc", "share": 75}, "added_cations_1e14_per_cm2": {"Ge": 1.81, "Sc": 5.44}, "method": "Learned potentials made this structure. NEP89 quenched the two films, and PET-MAD relaxed them, and then, with every mass set to 25 u, melted the middle of the stack at 5000 K, held it at 3200 K for 4.5 ps, cooled it to 1400 K in 9 ps and then to 100 K, and relaxed it. r²SCAN at 500 eV (PAW, Γ point, dipole correction) then relaxed it for up to 12 steps, towards 0.12 eV/Å. Atoms tagged 0 stayed where the potentials put them, and those tagged 2 moved as one body. The undoped stacks' and crystalline oxides' values were calculated beforehand in the DFT code, with the same PAW files. A threshold shift is the vacuum step of a blank, which is the same stack with a layer of HfO₂, less this stack's.", "check_against_measurements": "This method missed its check: for six elements, differences between mean shifts were 0.32 V off, where 0.25 was allowed and predicting no change gives 0.44. That supports a large change's direction, and not its size. The other quantities are unchecked. No measured shift was compared for Ge. Measured with Sc alone, in other stacks: −0.05 V for a whole film of its oxide, with fixed charge taken out (Adachi et al., ECS Transactions 11(4), 157, 2007).", "limits": "There is no silicon channel, gate metal or fixed charge, and the layer was put at the interface by hand. The potentials have no explicit long-range electrostatics. PET-MAD's energies favour large dipoles more than r²SCAN's do, so it probably exaggerates differences between layers. The slab's free faces can set its gap. The melt's height is fixed by an assumed volume for each oxide, which the added thickness mostly repeats.", "note": "This is one small glass. Its step scatters from glass to glass by 0.6 to 1.2 V, depending on the layer, so only the mean of many is a prediction. A state's shares are as the DFT code divides it among the atoms, and another division would give other shares.", "zero_of_the_shifts": "The blank only adds HfO₂ to HfO₂, which should shift nothing, yet its vacuum step lies 0.26 ± 0.05 V from that of the stack with no layer, for an unknown cause. So the zero of these shifts is unsure by about that much, and those from the blank were mostly more negative than the measured ones. This layer's mean shift is negative from the blank and positive from the stack with no layer, so the calculation doesn't show which way it moves a threshold.", "threshold_shift_of_all_cells_V": {"mean": -0.05, "standard_error": 0.074, "cells": 128, "mean_from_the_stack_with_no_layer": 0.215}, "r2SCAN": {"vacuum_step_hafnia_less_silica_eV": -0.95, "slab_gap_eV": 4.275, "highest_filled_state_shares": {"O": 0.92, "Si": 0.0, "Hf": 0.01, "Ge": 0.0, "Sc": 0.07}, "lowest_empty_state_shares": {"O": 0.41, "Si": 0.08, "Hf": 0.08, "Ge": 0.02, "Sc": 0.41}, "threshold_shift_V": -0.345, "largest_force_left_eV_per_angstrom": 0.298, "dopants": {"Ge": {"effective_coordination_number": 3.9, "oxygen_bond_angstrom": 1.755, "share_of_its_oxygens_on_Si": 0.38, "share_of_its_oxygens_on_Hf": 0.25}, "Sc": {"effective_coordination_number": 4.53, "oxygen_bond_angstrom": 2.051, "share_of_its_oxygens_on_Si": 0.42, "share_of_its_oxygens_on_Hf": 0.54}}, "Si_O_Si_bridges": 42, "oxygens_on_one_Si": 12, "O_O_bonds": 0}, "structure_from_the_learned_potentials": {"cell_angstrom": [10.5, 10.5, 29.0], "elements": "O O Si O O O O Si O O O Si O O O Si O Si Si O O O O O O O Si O Si Si O O O Si O O Si O Si O Si O O O O Si O O Si O Si O O O O Si O O Si O O Si Si O O Si Si O Si Si O O O O Hf O O O O O O O O O Hf Hf O Hf Hf O O Hf O Hf O O O Hf O Hf Hf O O O O O O Hf Hf O O O Hf Hf O O Hf O Hf O O Hf O O O Hf O O O O Hf Hf O Hf O O O Hf O O O O Hf Hf O O Ge O O O Sc Sc Sc O O Sc Sc O O Ge O O O O Sc", "tags": "100010011000011001001011001001101010111110011001111100111000010011110011221211122212221211122112112121212221221112121211222212211112221121112121111111111111111111111", "positions_angstrom": [[6.417, 9.957, 9.663], [10.329, 9.98, 5.612], [3.38, 1.358, 6.315], [6.757, 5.049, 8.509], [0.645, 9.454, 10.308], [6.169, 8.656, 5.812], [4.841, 9.188, 7.994], [0.597, 9.681, 11.976], [8.428, 4.356, 13.428], [3.032, 5.545, 5.387], [8.821, 7.913, 5.688], [7.364, 7.682, 6.356], [7.902, 3.769, 6.54], [7.604, 7.855, 10.48], [1.814, 1.435, 14.733], [0.332, 0.782, 6.431], [10.494, 8.426, 7.72], [3.63, 2.25, 9.336], [10.331, 9.633, 8.81], [9.469, 2.91, 8.536], [3.206, 6.785, 12.059], [4.723, 3.605, 9.136], [4.908, 6.012, 10.175], [4.221, 0.826, 10.051], [10.488, 4.592, 6.832], [1.016, 7.548, 5.422], [0.406, 3.075, 9.554], [3.54, 8.05, 6.05], [9.413, 3.357, 6.976], [4.529, 7.205, 11.219], [10.277, 2.556, 13.47], [0.295, 0.471, 8.034], [10.247, 2.683, 10.935], [10.304, 8.426, 6.09], [4.243, 8.635, 10.474], [1.853, 0.997, 5.995], [9.334, 3.47, 14.472], [5.766, 7.33, 12.263], [2.494, 10.498, 14.443], [8.393, 6.518, 12.392], [9.571, 1.891, 12.138], [9.912, 2.078, 6.108], [6.963, 6.157, 6.052], [6.74, 4.216, 11.013], [0.8, 4.638, 9.291], [3.625, 4.202, 6.153], [1.872, 6.428, 7.553], [9.247, 10.095, 15.139], [7.52, 8.844, 9.242], [2.012, 2.48, 9.712], [5.786, 4.703, 9.768], [0.921, 2.219, 17.95], [3.558, 1.579, 7.922], [3.666, 2.724, 5.464], [10.471, 4.502, 15.046], [4.815, 9.849, 9.53], [1.935, 10.045, 12.891], [4.324, 0.111, 5.848], [2.386, 6.914, 6.069], [5.187, 4.408, 6.521], [7.48, 7.823, 7.955], [7.35, 7.66, 12.059], [4.714, 9.126, 6.393], [2.556, 3.998, 7.377], [7.66, 8.944, 13.034], [2.36, 5.76, 12.979], [7.191, 3.632, 12.474], [7.982, 2.2, 12.208], [6.7, 4.818, 6.898], [1.29, 4.928, 7.788], [9.963, 0.348, 12.126], [8.793, 9.815, 9.145], [6.307, 5.789, 23.548], [1.057, 8.543, 21.788], [2.706, 3.284, 18.176], [1.048, 5.815, 21.597], [9.874, 7.215, 19.782], [6.249, 0.126, 16.449], [2.641, 4.022, 16.049], [4.56, 8.545, 21.776], [4.559, 0.57, 21.591], [6.307, 0.539, 23.544], [6.102, 7.095, 19.151], [2.804, 5.79, 23.542], [9.809, 9.663, 22.086], [8.055, 1.826, 23.181], [2.685, 4.641, 19.924], [8.056, 7.075, 23.178], [1.081, 0.76, 19.502], [9.728, 1.926, 19.81], [1.022, 4.752, 17.946], [4.557, 1.828, 23.175], [4.555, 3.294, 21.786], [4.433, 0.512, 19.393], [1.012, 9.848, 18.006], [9.806, 8.228, 23.613], [4.425, 9.402, 18.016], [7.866, 0.884, 19.503], [6.304, 8.23, 23.6], [4.502, 5.93, 19.484], [4.556, 7.08, 23.17], [2.842, 1.945, 19.686], [6.304, 2.98, 23.61], [8.231, 4.84, 17.892], [1.052, 3.291, 21.785], [9.804, 5.786, 23.548], [8.062, 8.54, 21.788], [9.85, 8.695, 18.379], [9.802, 4.41, 22.078], [9.803, 2.978, 23.606], [6.445, 4.653, 19.846], [9.814, 4.678, 19.957], [8.002, 6.134, 19.472], [2.803, 4.411, 22.078], [9.833, 9.905, 19.994], [2.81, 8.23, 23.599], [2.654, 8.626, 17.47], [9.81, 0.538, 23.557], [9.803, 3.366, 18.427], [2.864, 7.155, 19.28], [2.804, 2.979, 23.605], [2.81, 9.662, 22.074], [8.062, 0.564, 21.6], [4.558, 5.815, 21.593], [8.256, 7.49, 17.879], [1.055, 1.826, 23.177], [2.811, 0.538, 23.542], [8.12, 2.26, 17.896], [3.718, 1.368, 17.477], [6.328, 9.983, 19.9], [6.433, 3.642, 17.853], [6.306, 4.411, 22.08], [8.053, 3.287, 21.786], [1.053, 7.077, 23.177], [6.024, 1.921, 19.122], [2.332, 9.375, 15.598], [8.054, 5.814, 21.596], [1.105, 6.109, 19.504], [4.501, 4.378, 18.146], [2.73, 9.944, 19.979], [1.052, 0.568, 21.596], [5.492, 2.639, 16.099], [6.313, 9.663, 22.075], [1.637, 5.895, 16.202], [4.118, 0.432, 14.571], [1.636, 6.517, 14.271], [4.787, 1.011, 16.098], [0.796, 7.303, 17.554], [8.547, 2.594, 15.488], [5.934, 3.608, 13.428], [1.716, 3.278, 14.345], [4.934, 4.216, 14.973], [10.043, 6.111, 13.293], [6.385, 7.855, 16.102], [6.303, 4.984, 16.169], [7.644, 6.503, 16.167], [8.117, 0.791, 16.225], [1.023, 5.126, 12.321], [3.247, 4.512, 13.568], [9.07, 8.786, 14.062], [8.31, 10.104, 17.94], [9.197, 7.226, 14.913], [3.225, 6.846, 16.654], [10.394, 8.428, 12.817], [6.405, 8.798, 17.762]]}, "structure_after_r2SCAN": {"cell_angstrom": [10.5, 10.5, 29.0], "elements": "O O Si O O O O Si O O O Si O O O Si O Si Si O O O O O O O Si O Si Si O O O Si O O Si O Si O Si O O O O Si O O Si O Si O O O O Si O O Si O O Si Si O O Si Si O Si Si O O O O Hf O O O O O O O O O Hf Hf O Hf Hf O O Hf O Hf O O O Hf O Hf Hf O O O O O O Hf Hf O O O Hf Hf O O Hf O Hf O O Hf O O O Hf O O O O Hf Hf O Hf O O O Hf O O O O Hf Hf O O Ge O O O Sc Sc Sc O O Sc Sc O O Ge O O O O Sc", "tags": "100010011000011001001011001001101010111110011001111100111000010011110011221211122212221211122112112121212221221112121211222212211112221121112121111111111111111111111", "positions_angstrom": [[6.428, 9.964, 9.65], [10.329, 9.98, 5.612], [3.38, 1.358, 6.315], [6.757, 5.049, 8.509], [0.627, 9.44, 10.256], [6.169, 8.656, 5.812], [4.841, 9.188, 7.994], [0.351, 9.714, 11.857], [7.73, 4.174, 13.547], [3.032, 5.545, 5.387], [8.821, 7.913, 5.688], [7.364, 7.682, 6.356], [7.902, 3.769, 6.54], [7.393, 7.711, 10.436], [1.488, 1.476, 14.416], [0.332, 0.782, 6.431], [10.494, 8.426, 7.72], [3.635, 2.271, 9.333], [10.331, 9.633, 8.81], [9.469, 2.91, 8.536], [2.932, 6.788, 11.71], [4.723, 3.605, 9.136], [4.765, 6.103, 9.923], [4.256, 0.874, 10.044], [10.488, 4.592, 6.832], [1.016, 7.548, 5.422], [0.403, 3.087, 9.545], [3.54, 8.05, 6.05], [9.413, 3.357, 6.976], [4.336, 7.212, 11.036], [9.828, 2.655, 13.371], [0.295, 0.471, 8.034], [10.249, 2.727, 10.939], [10.304, 8.426, 6.09], [4.186, 8.709, 10.432], [1.853, 0.997, 5.995], [8.994, 3.65, 14.385], [5.485, 7.158, 12.178], [2.096, 10.466, 14.291], [8.067, 6.435, 12.524], [9.321, 1.939, 11.978], [9.912, 2.078, 6.108], [6.963, 6.157, 6.052], [6.536, 4.388, 11.024], [0.8, 4.645, 9.286], [3.625, 4.202, 6.153], [1.872, 6.428, 7.553], [8.774, 10.437, 14.723], [7.488, 8.795, 9.268], [2.008, 2.489, 9.705], [5.694, 4.786, 9.701], [0.337, 2.246, 17.52], [3.558, 1.579, 7.922], [3.666, 2.724, 5.464], [10.104, 4.812, 14.653], [4.823, 9.897, 9.513], [1.665, 9.977, 12.754], [4.324, 0.111, 5.848], [2.386, 6.914, 6.069], [5.187, 4.408, 6.521], [7.48, 7.823, 7.955], [7.053, 7.549, 12.006], [4.714, 9.126, 6.393], [2.556, 3.998, 7.377], [7.283, 8.943, 12.832], [2.092, 5.806, 12.667], [6.788, 3.481, 12.349], [7.733, 2.2, 11.884], [6.7, 4.818, 6.898], [1.29, 4.928, 7.788], [9.741, 0.404, 11.946], [8.801, 9.722, 9.226], [5.632, 5.793, 23.074], [0.382, 8.547, 21.313], [2.1, 3.276, 17.796], [0.373, 5.819, 21.122], [9.191, 7.231, 19.34], [5.772, 0.117, 16.117], [2.213, 4.082, 15.64], [3.885, 8.549, 21.301], [3.884, 0.574, 21.116], [5.632, 0.543, 23.069], [5.429, 7.093, 18.681], [2.129, 5.794, 23.068], [9.134, 9.667, 21.611], [7.38, 1.83, 22.706], [2.013, 4.668, 19.436], [7.38, 7.078, 22.703], [0.386, 0.829, 19.044], [9.082, 1.937, 19.283], [0.426, 4.773, 17.437], [3.882, 1.831, 22.7], [3.88, 3.297, 21.311], [3.85, 0.572, 18.976], [0.301, 9.926, 17.575], [9.131, 8.231, 23.138], [3.877, 9.467, 17.599], [7.232, 0.871, 19.073], [5.629, 8.234, 23.125], [3.722, 6.058, 18.877], [3.881, 7.084, 22.695], [2.191, 1.941, 19.298], [5.629, 2.984, 23.135], [7.593, 4.902, 17.412], [0.377, 3.294, 21.31], [9.128, 5.79, 23.074], [7.387, 8.544, 21.313], [9.206, 8.692, 17.926], [9.127, 4.413, 21.603], [9.128, 2.982, 23.131], [5.84, 4.662, 19.393], [9.173, 4.673, 19.448], [7.326, 6.152, 19.022], [2.128, 4.415, 21.603], [9.134, 9.912, 19.541], [2.135, 8.233, 23.124], [2.019, 8.754, 17.483], [9.135, 0.541, 23.082], [9.157, 3.368, 17.845], [2.077, 7.276, 19.183], [2.129, 2.983, 23.13], [2.134, 9.666, 21.599], [7.387, 0.568, 21.125], [3.882, 5.818, 21.118], [7.588, 7.526, 17.442], [0.38, 1.83, 22.702], [2.136, 0.542, 23.067], [7.371, 2.289, 17.542], [3.159, 1.421, 17.088], [5.712, 9.976, 19.443], [5.796, 3.702, 17.501], [5.631, 4.415, 21.605], [7.378, 3.29, 21.311], [0.378, 7.08, 22.702], [5.361, 1.944, 18.785], [1.834, 9.39, 15.465], [7.379, 5.818, 21.121], [0.384, 6.095, 19.071], [3.874, 4.336, 17.748], [2.064, 9.916, 19.39], [0.377, 0.572, 21.121], [5.074, 2.571, 15.756], [5.638, 9.666, 21.6], [1.327, 5.975, 15.949], [3.712, 0.313, 14.314], [1.569, 6.596, 14.037], [4.301, 0.976, 15.808], [0.281, 7.347, 17.199], [8.693, 2.828, 15.692], [5.409, 3.166, 13.053], [1.328, 3.312, 13.982], [4.467, 4.064, 14.548], [9.9, 6.421, 13.172], [5.85, 7.848, 15.584], [5.679, 4.996, 15.726], [7.09, 6.489, 15.696], [7.576, 0.961, 15.912], [0.666, 5.333, 12.073], [2.884, 4.453, 13.125], [8.671, 8.959, 13.888], [7.77, 10.16, 17.458], [8.904, 7.49, 14.841], [2.855, 6.726, 16.904], [10.029, 8.514, 12.66], [5.812, 8.777, 17.266]]}, "run_times": ["melt and quench of 2 cells with the learned potential PET-MAD, 64 runs (165 atoms): 1,991 to 5,880 s each on 4 vCPUs (AMD EPYC, Intel Xeon).", "r²SCAN relaxation, 128 runs (165 atoms): 129 to 1,307 s each on 16 vCPUs (AMD EPYC, Intel Xeon).", "HSE06 single point, 4 runs (165 atoms): 437 to 1,139 s each on 16 vCPUs (AMD EPYC, Intel Xeon)."]}